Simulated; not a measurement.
{"formula": "Pd4Pt4Al", "space_group": "I4/mmm", "property": "orbital make-up of the electronic states", "method": {"name": "r²SCAN, with Löwdin's projections of the states", "program": "our DFT code", "known_error": "In our tests on 61 crystals, our DFT code and VASP agreed within 0.05 eV on a centre and 1 point on a share nine times in ten, but another choice of orbitals often changes a share by 10 to 60% of itself, and typically moves a centre by 0.1 eV, or by 0.3 for an early metal's d and 0.7 for a metal's p."}, "notes": ["Our DFT code projects the states on free atoms' orbitals, made orthogonal by Löwdin's method, and our own script averages over energy, so counts and shares are approximate.", "A shell's centre is the mean energy of the middle 80% of its filled states, over all its element's atoms, and its marks are the means around their 10% and 90% points. Its count includes its share of the bonds, so a formally empty shell has one too.", "Energies are from the Fermi level, and states are counted down to −12 eV, or −17 for Al 3p. A shell may have gaps between its marks, so its centre is a mean and needn't be a level. Weight in a distant band can pull a mark far out, and the centre too.", "Densities of states are of both spins, and are converged to about 5%, except beside narrow peaks and in dips. Those at the Fermi level are averaged over about 0.1 eV, so beside a steep edge they take in its tail.", "The rest of the states lies in shells that aren't named, such as most elements' outer s, or in no orbital, as between the atoms. Most metals' empty p shells aren't projected on, so their neighbours' counts and shares take in part of that weight.", "These states are calculated without spin–orbit coupling, which would split Pt 5d."], "caution": "The crystal's structure or ground state is in some doubt; see the notes after the results.", "structure": {"cell": {"a": 8.27, "c": 3.917}, "sites": [["Pd", "8i", 0.3293, 0, 0], ["Pt", "8h", 0.3369, 0.3369, 0], ["Al", "2a", 0, 0, 0]], "relaxed_in": "r²SCAN", "starting_structure": "a calculated one from the Alexandria database"}, "values": {"filled_shells": {"Pd 4d": {"electrons_per_atom": 9.3, "centre_eV": -2.86, "lower_mark_eV": -5.3, "upper_mark_eV": -0.8}, "Pt 5d": {"electrons_per_atom": 9.0, "centre_eV": -3.26, "lower_mark_eV": -5.6, "upper_mark_eV": -0.7}, "Al 3p": {"electrons_per_atom": 2.1, "centre_eV": -4.69, "lower_mark_eV": -7.2, "upper_mark_eV": -1.6}}, "states_at_the_fermi_level_per_eV_per_atom": 1.1, "mean_states_per_eV_per_atom_in_ranges_from_the_fermi_level": {"−1.5 to 0 eV": 1.34, "−0.3 to 0 eV": 1.04, "0 to 0.3 eV": 0.95, "0 to 1.5 eV": 0.43}, "shares_at_the_fermi_level_percent": {"Pt 5d": 49, "Pd 4d": 42, "Al 3p": 2, "the rest": 7}, "states_at_the_fermi_level_per_eV_per_atom_of_its_element": {"Pd 4d": 1.04, "Pt 5d": 1.22, "Al 3p": 0.15}}, "ground_state": {"method": "r²SCAN", "program": "our DFT code", "energy_above_hull_meV_per_atom": 23, "magnetic_order": "none"}, "notes_on_the_results": {"notes": ["Within 1.5 eV of the Fermi level the density of states, per eV and atom and averaged over about 0.1 eV, is highest (1.58) at −1.25 eV. Within 1.5 eV of the Fermi level it is lowest (0.22) at +1.45 eV.", "The remaining notes are on the crystal's structure and ground state.", "Another structure of this formula, one built by analogy with a form of Pd₄Pt₄Ga, in space group I4/mmm too but with its atoms arranged differently, lies 18 meV per atom below the crystal."]}, "run_times": {"this_property": ["Our DFT code, r²SCAN single point with density of states (9 atoms, 10×10×10 k-mesh, 19×19×19 k-mesh for the density of states): 44 s on 16 vCPUs (AMD EPYC)."]}}